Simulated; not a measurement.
{"formula": "Ba2AuZrS5", "space_group": "Cmc2_1", "property": "plasma frequency and Fermi velocity", "method": {"name": "r²SCAN+rVV10", "program": "The DFT code and BoltzTraP2 26.3.1", "known_error": "In our tests on 28 metals, its plasma frequencies missed the measured ones by 13% in the median and were mostly too high, most of all in the magnets Fe and FeSn, at 1.7 and 2.6 times the measured."}, "notes": ["BoltzTraP2 interpolated the bands from 234 irreducible k-points. The sums over the Fermi surface are at 300 K, without spin–orbit coupling. The plasma frequency is Drude's, unscreened. All electrons are taken to have one mean free path λ, which isn't calculated. Correlations that make electrons heavier are left out."], "caution": "Some of these results are doubtful; see the notes after them.", "structure": {"cell": {"a": 3.875, "b": 18.452, "c": 12.594}, "sites": [["Ba", "4a", 0, 0.1203, 0], ["Ba", "4a", 0, 0.1267, 0.3846], ["Au", "4a", 0, 0.4619, 0.2521], ["Zr", "4a", 0, 0.2113, 0.688], ["S", "4a", 0, 0.0665, 0.6487], ["S", "4a", 0, 0.2917, 0.0511], ["S", "4a", 0, 0.2971, 0.3272], ["S", "4a", 0, 0.3453, 0.6894], ["S", "4a", 0, 0.5011, 0.4284]], "relaxed_in": "r²SCAN+rVV10", "starting_structure": "a calculated one from the Alexandria database"}, "values": {"plasma_frequency_eV": 1.41, "rms_fermi_velocity_1e5_m_per_s": 3.46, "resistivity_times_mean_free_path_1e-16_ohm_m2": 94.9, "lowest_plasma_frequency_eV": 0.22, "highest_plasma_frequency_eV": 2.37, "resistivity_times_mean_free_path_along_best_axis_1e-16_ohm_m2": 36.0, "resistivity_times_mean_free_path_along_worst_axis_1e-16_ohm_m2": null}, "ground_state": {"method": "r²SCAN+rVV10", "program": "dft", "energy_above_hull_meV_per_atom": 86, "magnetic_order": "none"}, "notes_on_the_results": {"notes": ["The plasma frequency is 2.37 eV along a, 0.58 along c and 0.22 along b, with a root mean square of 1.41. On their own k-mesh, these sums have 0.16 states per eV and atom at the Fermi level.", "The resistivity times λ is 36.0 × 10⁻¹⁶ Ω m² along a, 307 along c and 1700 along b, with a harmonic mean of 94.9. A product of over 999 isn't given as a value, since it is only rough, and the k-mesh's noise can make it far too low.", "Its free electrons move almost only along one direction. Such a metal often opens a gap by a Peierls distortion, which needs a larger cell or less symmetry than the relaxation allows."]}, "run_times": {"this_property": ["r²SCAN+rVV10 single point with band energies, 5 runs (18 atoms, 120 k-points): from 23 s (bands at 48 k-points) to 53 s (bands at 320 k-points) on 16 vCPUs (AMD EPYC), summing to 3.4 min.", "BoltzTraP2, band interpolation and Boltzmann transport, 3 runs (18 atoms, 4 bands): from 2 s (102 irreducible k-points) to 3 s (234 irreducible k-points) on 4 vCPUs (AMD EPYC), summing to 8 s.", "Together these used 55 vCPU-minutes."]}}